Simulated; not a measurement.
{"material": "amorphous W₇₉N₂₁", "nominal_atomic_percent": {"N": 21.0, "W": 79.0}, "how_its_cells_were_made": "The learned potential PET-MAD-S 1.6 cooled 6 melts of about 100 atoms (starting temperature 4500 K) at 99 K/ps, with its pressure corrected to DFT's, to 45% of their starting temperature, and then to 300 K in a few ps. VASP, in r²SCAN at one k-point, without spin, then relaxed each glass's atoms and volume at 0 K. Springs keep nitrogen atoms from pairing while a cell is hot, so a real melt might lose that nitrogen as gas. So fast a quench leaves more disorder than a real glass has, and the composition may really crystallise or unmix.", "cell": "Number 1 of 6. One cell's values scatter about the glass's.", "atoms_in_the_cell": {"N": 22, "W": 82}, "structure": {"method": "A learned potential's quench, relaxed in r²SCAN by VASP.", "cubic_cell_side_angstrom": 11.467, "positions_angstrom": {"N": [[7.22, 9.01, 9.56], [7.25, 5.88, 9.34], [7.6, 4.32, 2.4], [8.3, 1.43, 6.33], [4.93, 7.07, 9.14], [9.14, 7.4, 3.78], [2.23, 5.43, 0.56], [10.57, 7.52, 10.02], [3.47, 7.74, 2.23], [2.95, 4.2, 8.11], [3.78, 4.62, 3.01], [6.52, 6.15, 3.72], [4.28, 9.62, 7.56], [2.09, 10.5, 3.18], [9.79, 4.45, 10.92], [0.16, 8.21, 0.92], [2.57, 0.32, 7.41], [6.11, 7.77, 0.72], [3.27, 2.11, 1.4], [8.57, 7.39, 7.59], [4.55, 4.66, 6.3], [4.16, 3.47, 10.35]], "W": [[2.5, 9.02, 8.25], [1.02, 0.77, 3.65], [9.02, 11.13, 7.1], [0.74, 6.82, 9.11], [10.73, 3.66, 3.03], [2.08, 7.48, 3.75], [10.03, 1.8, 5.1], [7.32, 9.43, 0.13], [8.6, 2.26, 8.25], [8.07, 5.2, 7.49], [5.31, 5.1, 9.99], [10.63, 4.47, 9.0], [9.64, 7.87, 0.29], [11.24, 2.33, 7.76], [4.75, 9.07, 1.36], [0.29, 5.63, 4.74], [10.48, 10.6, 4.81], [10.22, 0.13, 9.41], [5.86, 2.22, 9.7], [2.35, 4.56, 10.02], [10.04, 0.72, 2.45], [0.41, 9.2, 10.5], [5.23, 9.27, 9.41], [10.88, 8.07, 4.8], [8.93, 5.23, 1.13], [7.34, 6.67, 11.14], [9.96, 2.52, 0.3], [5.78, 4.19, 3.36], [5.27, 11.29, 11.2], [1.62, 7.32, 6.46], [6.03, 5.86, 5.71], [0.39, 9.61, 2.35], [7.96, 0.04, 4.63], [4.13, 8.26, 5.83], [0.17, 4.85, 0.32], [10.4, 6.7, 7.05], [0.74, 0.37, 6.41], [3.44, 0.96, 5.65], [9.55, 10.65, 0.3], [1.97, 7.38, 0.95], [7.39, 11.12, 9.3], [4.26, 0.07, 8.49], [3.18, 7.48, 10.13], [10.84, 6.77, 2.38], [1.22, 4.75, 7.19], [0.53, 0.2, 0.37], [1.72, 4.87, 2.55], [6.5, 3.92, 0.75], [2.41, 2.33, 7.91], [6.99, 11.13, 2.16], [8.03, 2.41, 2.85], [2.92, 10.13, 10.92], [6.5, 7.34, 7.78], [3.21, 5.31, 4.92], [1.38, 11.46, 9.09], [8.51, 8.82, 6.09], [6.14, 9.95, 6.74], [7.42, 7.47, 2.36], [7.98, 4.07, 9.97], [5.76, 3.67, 7.49], [6.37, 9.4, 4.16], [2.93, 0.08, 1.63], [3.36, 2.57, 3.5], [9.05, 9.37, 2.87], [9.25, 8.78, 9.11], [4.14, 10.62, 3.88], [1.28, 2.99, 5.17], [0.7, 2.41, 10.27], [8.55, 5.38, 3.93], [11.34, 9.45, 7.46], [4.91, 7.33, 3.57], [3.22, 1.68, 10.69], [1.71, 9.76, 5.03], [7.69, 1.25, 11.38], [6.23, 1.18, 6.97], [3.83, 4.0, 0.89], [7.55, 3.17, 5.52], [5.68, 1.46, 4.28], [5.33, 1.66, 1.62], [10.09, 4.2, 6.08], [3.82, 5.98, 7.71], [1.17, 2.44, 1.55]]}}, "density": {"method": "The volume that VASP's r²SCAN gave after the learned potential's quench.", "known_error": "Against 31 measured amorphous metals it was 3% high on average, and its root-mean-square error in a change was 9%.", "g_per_cm3": 16.9}, "resistivity": {"method": "Calculated by the Kubo–Greenwood formula, in r²SCAN without spin, by our plane-wave PAW DFT code, at 500 eV on a shifted 3×3×3 mesh. The formula's delta function is broadened to a half-width of 0.1 eV at 1/e of its height. The conductivity is averaged over the axes. The structure is VASP's relaxed one, with no thermal motion, so the temperature enters only by the Fermi function. Spin–orbit coupling, localisation beyond the cell, and a real sample's impurities, voids and surfaces are left out.", "known_error": "It narrowly missed our bar on 93 measured amorphous metals with under 40% of Mn, Fe and Co. It was about 10% low on average, and the root-mean-square error of the logarithm was 26% (32% among films), against 53% for one constant. By a split made afterwards, the 71 that are based on transition metals give 21% against 28%, with 83% of clearly different pairs in the right order, where our bar is 85%. All ten that measure over 300 µΩ cm came out at 0.4 to 0.7 of that. Only one of the 93 held nitrogen, and none was a boride or phosphide of an early transition metal.", "at_300_k_microohm_cm": 168.0, "at_other_broadenings_microohm_cm": {"0.05 eV": 173.0, "0.2 eV": 170.0, "0.4 eV": 164.0}, "notes_on_the_results": {"cautions": ["Among the checked alloys that were calculated at 100 to 200 µΩ cm, one constant did as well as this method (22%), so a small difference from another such alloy may not be real."]}}, "density_of_states": {"method": "Our sums over the same levels, in r²SCAN without spin, by our plane-wave PAW DFT code, each broadened by exp(−x²/s²) with s = 0.15 eV, and counting both spins.", "known_error": "It wasn't checked against measurements. A measured Sommerfeld coefficient is larger than the bare one, by the electrons' coupling to vibrations and spins.", "at_the_fermi_level_per_ev_and_atom": 0.53}, "run_times": ["r²SCAN ground state and Kubo–Greenwood sums in our DFT code (104 atoms): 220 s on 16 vCPUs (AMD EPYC)."]}